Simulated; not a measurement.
{"formula": "NiRhIr", "space_group": "C2/m", "property": "relaxed structure and formation energy", "method": {"name": "r²SCAN", "program": "our DFT code", "known_error": "On magnetic metals in our tests, it missed measured formation enthalpies by 0.08 eV per atom and volumes by 2% on average. Its competing phases and elements may have used any of our builds. Put on one zero, their energies agreed within 0.13 meV per atom in nine of ten, but about one magnetic run in fifty ended in another state."}, "notes": ["A learned potential took the relaxation's first steps, and DFT finished it. No distortion of lower symmetry was looked for, except any that an order of spins or orbitals brings, so the crystal may be unstable against one.", "The values with spin–orbit coupling rest on a further run, with no atom moved and the spins started along c. All the others leave it out. In our tests on six compounds, our DFT code and VASP differed by 0.01 eV per atom on average in the coupling's effect on the formation energy.", "The hull is built from a list of measured and predicted phases of these elements, in the same method. Most of those were relaxed by a learned potential and then loosely by DFT, which in a few left the potential's cell as it was.", "In our tests the cohesive energies of 22 transition metals missed by 0.4 eV per atom on average, and a compound carries its elements' errors in proportion.", "The states at the Fermi level are averaged over about 0.1 eV.", "The formation energy is relative to ferromagnetic fcc Ni, fcc Rh and fcc Ir.", "Our list of phases has no other structure of this formula, so none was compared."], "caution": "Some of these results are doubtful; see the notes after them.", "structure": {"cell": {"a": 8.442, "b": 3.729, "c": 5.224, "beta": 109}, "sites": [["Ni", "4i", 0.169, 0, 0.0798], ["Rh", "4i", 0.4989, 0, 0.2439], ["Ir", "4i", 0.167, 0, 0.5829]], "relaxed_in": "r²SCAN", "before_relaxation": {"source": "a calculated one from the Alexandria database", "space_group": "C2/m", "cell": {"a": 8.523, "b": 3.773, "c": 5.268, "beta": 109.15}, "sites": [["Ni", "4i", 0.169, 0, 0.0803], ["Rh", "4i", 0.4985, 0, 0.2448], ["Ir", "4i", 0.1678, 0, 0.5827]]}}, "values": {"formation_energy_eV_per_atom": 0.03, "energy_above_hull_meV_per_atom": 49, "cohesive_energy_eV_per_atom": 5.71, "band_gap_eV": 0.0, "states_at_fermi_level_per_eV_per_atom": 1.3, "unenhanced_sommerfeld_coefficient_mJ_per_K2_per_mol_of_atoms": 3.07, "density_g_per_cm3": 15.11, "volume_Å3_per_atom": 12.96, "magnetic_order": "ferromagnetic", "kind_of_order_is_decided_in_this_method": false, "net_moment_μB_per_formula_unit": 1.03, "formation_energy_with_spin_orbit_eV_per_atom": 0.017, "band_gap_with_spin_orbit_eV": 0.0, "states_at_fermi_level_with_spin_orbit_per_eV_per_atom": 1.28, "dimensions_of_bonding": 3, "is_polar": false, "nearest_neighbours_Å": {"Rh–Rh": 2.55, "Ni–Ir": 2.59}, "neighbours": {"Ni": "4 Ir (1 at 2.59 and 3 at 2.63 Å), 3 Ni (2 at 2.60 and 1 at 2.70 Å) and 5 Rh (2 at 2.60, 1 at 2.63 and 2 at 2.66 Å) [cuboctahedron]", "Rh": "2 Rh at 2.55 and 2.67 Å, 5 Ni (2 at 2.60, 1 at 2.63 and 2 at 2.66 Å) and 5 Ir (2 at 2.64, 2 at 2.66 and 1 at 2.67 Å) [cuboctahedron]", "Ir": "4 Ni (1 at 2.59 and 3 at 2.63 Å), 3 Ir (2 at 2.64 and 1 at 2.67 Å) and 5 Rh (2 at 2.64, 2 at 2.66 and 1 at 2.67 Å) [cuboctahedron]"}, "lowest_mixture_of_other_formulas": [{"formula": "Rh2Ir", "space_group": "Immm", "share_of_atoms": 0.5, "formation_energy_eV_per_atom": -0.025, "structure_is_from": "Alexandria"}, {"formula": "NiIr", "space_group": "I4_1/amd", "share_of_atoms": 0.333, "formation_energy_eV_per_atom": -0.021, "structure_is_from": "Alexandria"}, {"formula": "Ni", "share_of_atoms": 0.167}], "energy_above_that_mixture_meV_per_atom": 49}, "notes_on_the_results": {"notes": ["The magnetic order is undecided, since the lowest states are too close to rank with confidence. DFT often gives a metal weak moments that the real one lacks, so this one's may not be real."]}, "run_times": {"relaxation_and_ground_state": ["The learned potential PET-OMat, first guess at the structure, which DFT may not use (6 atoms): 7 s on 4 vCPUs (Intel Xeon).", "Our DFT code, r²SCAN single point, 5 runs (6 atoms): from 17 s (120 k-points, spin-polarised) to 63 s (576 k-points, spin-polarised, light settings) on 4 vCPUs (Intel Xeon), summing to 2.9 min.", "Our DFT code, r²SCAN single point, 24 runs (spin-polarised): from 8 s (12 atoms, 288 k-points, light settings) to 62 s (24 atoms, 294 k-points) on 16 vCPUs, summing to 8.9 min.", "Our DFT code, r²SCAN relaxation, 3 runs (spin-polarised): from 24 s (6 atoms, 480 k-points, 5 steps) to 81 s (24 atoms, 294 k-points, 3 steps) on 16 vCPUs (Intel Xeon), summing to 2.5 min.", "Our DFT code, r²SCAN single point (6 atoms, 576 k-points, spin-polarised, light settings): 7.5 min on 4 vCPUs (Intel Xeon).", "Our DFT code, r²SCAN single point with band energies, 2 runs (6 atoms, 1,176 k-points, spin-polarised): 14 s (bands at 381 k-points) and 15 s (bands at 380 k-points) on 16 vCPUs (AMD EPYC).", "Our DFT code, r²SCAN single point with density of states (6 atoms, 288 k-points, 2,304-point k-mesh for the density of states, spin-polarised): 16 s on 16 vCPUs (Intel Xeon).", "Our DFT code, r²SCAN+SOC single point with density of states (6 atoms, 288 k-points, 2,304-point k-mesh for the density of states): 56 s on 16 vCPUs (Intel Xeon).", "Together these used 4.2 vCPU-hours."]}}